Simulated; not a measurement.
{"formula": "RbCrPuO6", "space_group": "P2_1", "property": "relaxed structure and formation energy", "method": {"name": "r²SCAN", "program": "dft", "known_error": "On compounds of Pa to Cm in our tests, with or without rVV10, it missed over 50 measured formation enthalpies by 0.07 to 0.08 eV per atom and 147 volumes by 2.2% on average."}, "notes": ["A learned potential took the relaxation's first steps, and DFT finished it. No distortion of lower symmetry was looked for, except any that an order of spins or orbitals brings, so the crystal may be unstable against one.", "The values with spin–orbit coupling rest on a further run, with no atom moved and the spins started along c. All the others leave it out. With Pa to Cm we haven't tested the coupling's effect on the formation energy against measurement, and it can differ much between functionals and between programs.", "The hull is built from a list of measured and predicted phases of these elements, in the same method. Most of those were relaxed by a learned potential and then loosely by DFT, which in a few left the potential's cell as it was.", "In our tests the cohesive energies of 22 transition metals missed by 0.4 eV per atom on average, and a compound carries its elements' errors in proportion.", "In our tests the cohesive energies of Th to Cm missed by up to 1 eV per atom.", "The density takes Pu's mass number as 244.", "A label such as Rb1 counts that element's sites, in the structure's order.", "Our list of phases has no other structure of this formula, so none was compared.", "A partly filled 5f shell has several states in r²SCAN, and a calculation can end in one that is up to 0.1 eV per atom above the lowest, with another gap and another ranking of the magnetic orders. An order of the 5f electrons can distort a crystal far more here than it really does: in our tests it strained a cubic one by 3.5%.", "The moments on plutonium are the spins alone, without the orbital moment, which opposes the spin and is usually as large or larger. The real moments on plutonium, and their order, may be quite different, or they may vanish.", "Plutonium has no stable isotope, so this crystal is radioactive.", "With spin–orbit coupling a gap in r²SCAN is usually too narrow, so it needn't be nearer the real one than the gap without.", "r²SCAN can choose the wrong magnetic order, or give one to a crystal that really has none."], "caution": "Some of these results are doubtful; see the notes after them.", "structure": {"cell": {"a": 6.463, "b": 11.687, "c": 9.001, "beta": 98.43}, "sites": [["Rb", "2a", 0.0188, 0, 0.3569], ["Rb", "2a", 0.0361, 0.557, 0.1546], ["Cr", "2a", 0.4654, 0.1049, 0.6275], ["Cr", "2a", 0.4863, 0.556, 0.8496], ["Pu", "2a", 0.4194, 0.3041, 0.9398], ["Pu", "2a", 0.4729, 0.8293, 0.6535], ["O", "2a", 0.1798, 0.291, 0.8124], ["O", "2a", 0.2538, 0.8197, 0.5096], ["O", "2a", 0.2904, 0.0188, 0.6822], ["O", "2a", 0.3024, 0.3377, 0.1983], ["O", "2a", 0.3156, 0.5045, 0.9511], ["O", "2a", 0.3257, 0.1252, 0.044], ["O", "2a", 0.3435, 0.8203, 0.9253], ["O", "2a", 0.3586, 0.1878, 0.4888], ["O", "2a", 0.3656, 0.5141, 0.4264], ["O", "2a", 0.3675, 0.6396, 0.7188], ["O", "2a", 0.4205, 0.9418, 0.2219], ["O", "2a", 0.4225, 0.6809, 0.229]], "relaxed_in": "r²SCAN", "before_relaxation": {"source": "a calculated one from the Alexandria database", "left_out_as_compressed": true, "compared_with": "the relaxed cell, which is over 3% larger"}}, "values": {"formation_energy_eV_per_atom": -2.417, "energy_above_hull_meV_per_atom": 21, "cohesive_energy_eV_per_atom": 5.14, "band_gap_eV": 1.22, "gap_is_direct": true, "least_direct_gap_eV": 1.22, "density_g_per_cm3": 4.72, "volume_Å3_per_atom": 18.68, "magnetic_order": "ferrimagnetic", "kind_of_order_is_decided_in_this_method": false, "net_moment_μB_per_formula_unit": 0.0, "formation_energy_with_spin_orbit_eV_per_atom": -2.433, "band_gap_with_spin_orbit_eV": 0.93, "dimensions_of_bonding": 3, "is_polar": true, "nearest_neighbours_Å": {"Cr–O": 1.63, "Pu–O": 1.78, "Rb–O": 2.78}, "neighbours": {"Rb1": "8 O at 2.83 to 3.38 Å [2 more O at 3.94 to 3.95 Å]", "Rb2": "8 O (7 at 2.78 to 3.10 and 1 at 3.70 Å) and 1 Cr at 3.56 Å [4 more O at 4.34 to 4.41 Å]", "Cr1 and Cr2": "4 O at 1.63 to 1.65 Å [CrO₄ tetrahedron, angles 102 to 112°]", "Pu1": "7 O (2 at 1.79 to 1.82 and 5 at 2.40 to 2.58 Å, the nearest two 178° apart)", "Pu2": "7 O (2 at 1.78 to 1.83 and 5 at 2.42 to 2.70 Å, the nearest two 179° apart)", "O1": "1 Pu at 1.79 Å and 2 Rb at 3.06 and 3.10 Å", "O2": "1 Pu at 1.78 Å and 1 Rb at 2.83 Å", "O3 and O5": "1 Cr at 1.64 to 1.65 Å, 1 Pu at 2.44 to 2.54 Å and 2 Rb (1 at 2.78 to 2.82 and 1 at 3.19 to 3.26 Å)", "O4": "2 Pu at 1.83 and 2.58 Å (110° apart) and 1 Rb at 3.08 Å", "O6, O10, O11 and O12": "1 Cr at 1.63 to 1.65 Å, 1 Pu at 2.40 to 2.49 Å and 1 Rb at 2.84 to 3.10 Å", "O7": "2 Pu at 1.82 and 2.70 Å (105° apart) and 1 Rb at 3.70 Å", "O8": "1 Cr at 1.65 Å, 1 Pu at 2.44 Å and 1 Rb at 3.21 Å", "O9": "1 Cr at 1.65 Å, 1 Pu at 2.55 Å and 2 Rb at 3.04 and 3.38 Å"}, "shortest_distances_of_other_pairs_Å": {"Cr–Pu": 3.1, "Pu–Pu": 3.64}, "lowest_mixture_of_other_formulas": [{"formula": "Rb2Cr2O7", "space_group": "C2/c", "share_of_atoms": 0.611, "formation_energy_eV_per_atom": -2.033, "structure_is_from": "the Materials Project"}, {"formula": "PuO2", "space_group": "Fm-3m", "share_of_atoms": 0.333, "formation_energy_eV_per_atom": -3.581, "structure_is_from": "the Materials Project"}, {"formula": "O2", "space_group": "C2/m", "share_of_atoms": 0.056, "formation_energy_eV_per_atom": -0.028, "structure_is_from": "the Materials Project"}], "energy_above_that_mixture_meV_per_atom": 21}, "notes_on_the_results": {"notes": ["As its structure relaxed, its spins took another pattern, or gathered on other atoms, than in any order that was first compared. In most such crystals with a gap, another of our runs found a state with parallel spins that lay nearly as low, or lower. So its lead over parallel spins may not measure their coupling, and the kind of order isn't decided.", "The crystal's relaxation began in space group C2 with 9 atoms in the primitive cell, and didn't keep that symmetry.", "Through its 4 O, each Cr shares an edge with 1 Pu, and corners with 2 Pu. Through its 7 O, each Pu shares edges with 1 Cr and 1 Pu, and corners with 2 Cr. That count leaves out Rb.", "The formation energy is relative to bcc Rb, antiferromagnetic bcc Cr, distorted δ-Pu (not its usual form, antiferromagnetic in r²SCAN, unlike the real metal) and O₂ molecules.", "Its opposed Pu moments are equal, as in an antiferromagnet, and it counts as ferrimagnetic only because no symmetry relates their sites.", "Against the structure on which the magnetic orders were first compared, the lowest one's relaxation strains the crystal by up to 22.5% and shifts atoms by up to 1.42 Å.", "The band gap is direct, at Γ. Both edges of the gap belong to the spin of the positive moments. The valence bands are as high at the zone-boundary point k = (0.5, 0.5, −0.5), to within 0.01 eV. r²SCAN puts the filled 5f levels of plutonium too high and the empty ones too low, so the real gap may be much wider than r²SCAN's, as it was by 1.5 to 2 eV in our tests of three dioxides. Here k is in the reciprocal axes of the conventional cell.", "Its band edges weren't searched for again with spin–orbit coupling, so its gap with that may be too wide."]}, "run_times": {"relaxation_and_ground_state": ["The learned potential PET-OMat, first guess at the structure, which DFT may not use (9 atoms): 9 s on 4 vCPUs (Intel Xeon).", "r²SCAN single point, 20 runs: from 21 s (9 atoms, 81 k-points, light settings) to 2.0 min (9 atoms, 144 k-points, spin-polarised, light settings) on 4 vCPUs (Intel Xeon), summing to 19 min.", "r²SCAN single point, 49 runs (spin-polarised): from 19 s (9 atoms, 60 k-points) to 22 min (36 atoms, 48 k-points, light settings) on 16 vCPUs, summing to 2.0 h.", "r²SCAN relaxation, 11 runs (spin-polarised): from 1.9 min (9 atoms, 128 k-points, 8 steps) to 89 min (36 atoms, 36 k-points, 34 steps) on 16 vCPUs (Intel Xeon), summing to 2.9 h.", "r²SCAN relaxation, unconverged, 2 runs (36 atoms, spin-polarised, 40 steps): 1.9 h (36 k-points) and 2.9 h (30 k-points) on 16 vCPUs (Intel Xeon).", "r²SCAN relaxation, unconverged (36 atoms, 36 k-points, spin-polarised, 40 steps): 3.5 h on 32 vCPUs (Intel Xeon).", "r²SCAN relaxation, with its SCF unconverged (36 atoms, 36 k-points, spin-polarised): 15 min on 16 vCPUs (Intel Xeon).", "r²SCAN single point with band energies, 3 runs (36 atoms, spin-polarised): from 2.9 min (12 k-points, bands at 16 k-points) to 19 min (96 k-points, bands at 63 k-points) on 16 vCPUs (Intel Xeon), summing to 32 min.", "r²SCAN+SOC single point with band energies (36 atoms, 12 k-points, bands at 16 k-points): 12 min on 16 vCPUs (Intel Xeon).", "Together these used 287 vCPU-hours."]}}